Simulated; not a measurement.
{"property": "hyperfine couplings of a paramagnetic defect, as ESR and ENDOR would see them", "host": "wurtzite AlN", "formula": "AlN", "defect": "Na on a site of Al", "symbol": "Na_Al", "charge": -1, "spin_S": "1/2", "method": "Every coupling is calculated by DFT, and not measured, in the plane-wave PAW program VASP 6.6.1 (a patched build), with the tensors as in Szász, Hornos, Marsman and Gali (Phys. Rev. B 88, 075202). Each is under its method's name: the screened hybrid HSE06; DD-PBE0, an unscreened hybrid with a share of 1/ε∞ = 0.236 of exact exchange (with ε∞ from r²SCAN in our DFT code); the meta-GGA r²SCAN; or the GGA PBEsol. With less exact exchange a trapped carrier tends to spread further. The cell has 160 sites, on r²SCAN's lattice from our DFT code, with the Γ point alone, a cutoff of 400 eV and the PAW files Al_GW, N and Na_pv. The starting structure and the spin came from an earlier search over sites, shapes and spins, in r²SCAN and HSE06 in our DFT code. HSE06 relaxed it at that spin, aiming at forces under 0.05 eV/Å. Each method was then made self-consistent at that one structure and spin, from HSE06's orbitals. To show the one k-point's error, which is probably smaller in the hybrids, PBEsol was also run on a 2×2×2 Monkhorst–Pack mesh. The contact term includes VASP's perturbative term for the core's polarisation at N, which VASP finds with a GGA's potential in every method. It leaves out the frozen core's polarisation at Al and Na. The calculation is scalar-relativistic, with no spin–orbit coupling, and so has no g shift and no orbital term. It has no vibrations either. Nuclear spins, moments and abundances are from EasySpin's table, after Stone (IAEA INDC(NDS)-0658 and 0650).", "lab_check": "For nuclei other than transition-metal guests' own, the method passed its check against 73 measured couplings of 45 centres: HSE06's median error in a coupling's size was 7%, with 65 within 30%. DD-PBE0's was 7%, r²SCAN's 10% and PBEsol's 19%. HSE06's median error in 16 measured quadrupole couplings' sizes was 8%, and 58 of 71 centres had the point group of their source's model. Signs weren't checked, and many of the measured values were read from abstracts or from others' tables. Another 8 measured centres have no finished calculation.", "known_error": "In tests in HSE06 on a few centres, the largest coupling of the atom with the most spin changed by up to 7% in a cell twice as large (5 centres, in SiC, AlN, Si₃N₄ and HfO₂), by up to 3% with a higher cutoff and finer grids (9 centres), and by under 1% when relaxed further (10). In the first two of those tests, weaker couplings changed by up to 11% and 6%. All of those were at the Γ point. For five more centres in smaller cells of InGaZnO₄, In₂O₃ and ZnO, three of them at a mean-value point, the higher cutoff and finer grids changed none by over 4%. In narrower gaps the spin reaches further, and the errors are larger: for Se⁺ in Si, in PBEsol, 512 sites on a mesh changed the nearest Si's coupling by about 20%, and a weaker one by over a factor of two. Each PAW file was tested on a few small radicals or free ions, against all-electron X2C in PySCF in the same functional, with the coupling's operator by our own code. Each isotope below has VASP's error in a for the worst test with s-like spin, and for the worst with pure p or d spin, whose a comes from polarisation alone, where there was such a test. Those errors are percentages of the all-electron HSE06 value, and a positive one lies on the side away from zero. With p or d spin, much of r²SCAN's and PBEsol's difference from HSE06 in a is this error in the core's treatment, so b and the atoms' spins compare the functionals more fairly. The field gradients weren't tested in that way. Quadrupole couplings of B, Zn, Ga, Ge and In may be somewhat off. Searching 47 defects again, with three times the random moves, found a state that was over 0.1 eV lower at 5 of their 154 stable charges (3%), all in oxides.", "definitions": "Couplings are for H = S·A·I, with the state's whole spin S, and include the sign of the isotope's magnetic moment. The isotropic part a is the contact term. The axial part b is half of the dipolar principal value of largest size, so an axial tensor has a + 2b along its axis and a − b across it. At g = 2, 28.0 MHz splits a line by 1 mT. Vzz is the electric field gradient's principal value of largest size, and η is |Vxx − Vyy|/|Vzz|. In the methods other than HSE06, b and Vzz are from the principal values whose axes lie nearest to HSE06's. An atom's spin is the net spin, in electrons, of all the space that is nearer to it than to any other atom, so a vacancy's is shared among its neighbours. The parts by angular momentum are those within its PAW sphere, which misses much of a diffuse orbital and can take in some of a neighbour's. Places are in Å from the defect's middle. They and the axes are in the Cartesian frame of the primitive cell below. A small v is a vacancy.", "notes": ["The quadrupole coupling of Al may be somewhat too small, through its PAW file."], "structure_in_HSE06": {"in_words": "One Na lies on a 4-fold site of Al, with 4 N at 2.17 to 2.22 Å.", "atoms_as_element_x_y_z_spin": ["Na 0.00 0.00 0.00 0.03", "N 1.79 -1.02 -0.66 0.02", "N 0.01 2.06 -0.66 0.02", "N 0.01 0.00 2.21 0.02", "N -1.82 -1.05 -0.70 0.77"]}, "spin_on_all_atoms_by_element": {"HSE06": {"Al": 0.0, "N": 0.97, "Na": 0.03}, "DD-PBE0": {"Al": 0.0, "N": 0.97, "Na": 0.03}, "r²SCAN": {"Al": -0.01, "N": 0.98, "Na": 0.03}, "PBEsol": {"Al": 0.02, "N": 0.96, "Na": 0.03}, "PBEsol on the mesh": {"Al": 0.02, "N": 0.95, "Na": 0.03}}, "isotopes": {"²³Na": {"I": "3/2", "γ/2π_MHz/T": 11.269, "Q_barn": 0.104, "natural_abundance_percent": 100.0, "tests_on_radicals": {"with s-like spin": {"all_electron_a_in_HSE06_MHz": 877, "VASP's_error_percent": {"HSE06": -3, "r²SCAN": -13, "PBEsol": -3}}}}, "¹⁴N": {"I": "1", "γ/2π_MHz/T": 3.078, "Q_barn": 0.02044, "natural_abundance_percent": 99.632, "tests_on_radicals": {"with s-like spin": {"all_electron_a_in_HSE06_MHz": 127, "VASP's_error_percent": {"HSE06": 2, "r²SCAN": 13, "PBEsol": 5}}, "with pure p spin": {"all_electron_a_in_HSE06_MHz": 26.2, "VASP's_error_percent": {"HSE06": 6, "r²SCAN": 67, "PBEsol": 22}}, "VASP's_error_in_b_in_HSE06_percent": 3}}, "²⁷Al": {"I": "5/2", "γ/2π_MHz/T": 11.103, "Q_barn": 0.1466, "natural_abundance_percent": 100.0, "tests_on_radicals": {"with s-like spin": {"all_electron_a_in_HSE06_MHz": 640, "VASP's_error_percent": {"HSE06": -1, "r²SCAN": -5, "PBEsol": 0}}, "with pure p spin": {"all_electron_a_in_HSE06_MHz": -118, "VASP's_error_percent": {"HSE06": 4, "r²SCAN": 11, "PBEsol": -4}}, "VASP's_error_in_b_in_HSE06_percent": 0}}}, "about_the_shells": "No symmetry was imposed on the runs. The approximate point group has those of the crystal's operations that keep the nearby atoms within 0.07 Å (0.2 Å in a flexible network, if its bonds match), and the main spins and their couplings within 15%, in HSE06 or on a mesh if one was run. Spins and tensors are averaged over it, since the supercell and its k-point often have less symmetry than the defect. Where they split like nuclei by more than that, the group found is too low. A shell is the nuclei of one element that lie about as far from the defect's middle and whose principal values match within about 5% of the largest, by symmetry or by chance. Its values are their mean, and its place, neighbours and axis are those of one of them. Only the defect's own atoms, those with the most spin and the most strongly coupled are given, and none that lies nearly as close to the defect's image in the next cell. The values are for one frozen structure, whose spin can be gathered on fewer atoms than ESR finds. A real centre that hops or tunnels between like distortions shows their average, and one on another of the host's sites may differ.", "approximate_point_group": "Cs", "shells": [{"nucleus": "²³Na", "count": 1, "role": "the defect's own", "place_Å": "0.00 0.00 0.00", "from_the_nearest_atom_with_the_most_spin_Å": 2.22, "neighbours": "4 N at 2.17 to 2.22 Å", "spin_on_each_atom": {"HSE06": 0.028, "DD-PBE0": 0.028, "r²SCAN": 0.026, "PBEsol": 0.027, "PBEsol on the mesh": 0.028}, "spin_in_its_sphere_in_HSE06": {"s": -0.001, "p": 0.011}, "isotropic_a_MHz": {"HSE06": -8.44, "DD-PBE0": -8.99, "r²SCAN": -19.1, "PBEsol": -17.4, "PBEsol on the mesh": -14.5}, "axial_b_MHz": {"HSE06": 12.5, "DD-PBE0": 12.5, "r²SCAN": 12.5, "PBEsol": 11.4, "PBEsol on the mesh": 9.86}, "principal_values_in_HSE06_MHz": [-20.9, -20.9, 16.5], "axis_of_b_in_HSE06": "0.83 0.48 0.29", "quadrupole_coupling_eQVzz/h_MHz": {"HSE06": 6.27, "DD-PBE0": 6.26, "r²SCAN": 5.76, "PBEsol": 4.76, "PBEsol on the mesh": 4.23}, "η_in_HSE06": 0.31}, {"nucleus": "¹⁴N", "count": 1, "role": "the one with the most spin in HSE06", "place_Å": "-1.82 -1.05 -0.70", "neighbours": "3 Al at 1.88 to 1.91 Å and 1 Na at 2.22 Å", "spin_on_each_atom": {"HSE06": 0.766, "DD-PBE0": 0.762, "r²SCAN": 0.696, "PBEsol": 0.55, "PBEsol on the mesh": 0.529}, "spin_in_its_sphere_in_HSE06": {"s": 0.017, "p": 0.498}, "isotropic_a_MHz": {"HSE06": 20.9, "DD-PBE0": 20.3, "r²SCAN": 40.4, "PBEsol": 12.3, "PBEsol on the mesh": 11.5}, "core's_part_of_a_in_HSE06_MHz": -35.8, "axial_b_MHz": {"HSE06": 36.1, "DD-PBE0": 36.0, "r²SCAN": 33.5, "PBEsol": 25.6, "PBEsol on the mesh": 24.6}, "principal_values_in_HSE06_MHz": [93.0, -15.2, -15.2], "axis_of_b_in_HSE06": "0.82 0.47 0.31", "quadrupole_coupling_eQVzz/h_MHz": {"HSE06": 5.32, "DD-PBE0": 5.3, "r²SCAN": 4.73, "PBEsol": 3.49, "PBEsol on the mesh": 3.3}, "η_in_HSE06": 0.02}, {"nucleus": "²⁷Al", "count": 2, "place_Å": "-1.54 -2.76 0.04", "from_the_nearest_atom_with_the_most_spin_Å": 1.88, "neighbours": "4 N at 1.87 to 1.88 Å", "spin_on_each_atom": {"HSE06": -0.003, "DD-PBE0": -0.003, "r²SCAN": -0.004, "PBEsol": 0.0, "PBEsol on the mesh": 0.0}, "spin_in_its_sphere_in_HSE06": {"s": -0.003, "p": -0.006, "d": 0.004}, "isotropic_a_MHz": {"HSE06": -28.7, "DD-PBE0": -28.5, "r²SCAN": -27.4, "PBEsol": -20.4, "PBEsol on the mesh": -19.2}, "axial_b_MHz": {"HSE06": 1.0, "DD-PBE0": 1.0, "r²SCAN": 0.71, "PBEsol": 0.66, "PBEsol on the mesh": 0.64}, "principal_values_in_HSE06_MHz": [-30.2, -29.2, -26.7], "axis_of_b_in_HSE06": "-0.28 0.86 -0.43", "quadrupole_coupling_eQVzz/h_MHz": {"HSE06": 4.14, "DD-PBE0": 4.13, "r²SCAN": 3.62, "PBEsol": 3.22, "PBEsol on the mesh": 3.11}, "η_in_HSE06": 0.73}, {"nucleus": "²⁷Al", "count": 1, "place_Å": "-1.54 -0.89 -2.57", "from_the_nearest_atom_with_the_most_spin_Å": 1.91, "neighbours": "4 N at 1.87 to 1.91 Å", "spin_on_each_atom": {"HSE06": 0.0, "DD-PBE0": 0.0, "r²SCAN": -0.002, "PBEsol": 0.002, "PBEsol on the mesh": 0.003}, "spin_in_its_sphere_in_HSE06": {"s": -0.003, "p": -0.005, "d": 0.004}, "isotropic_a_MHz": {"HSE06": -24.0, "DD-PBE0": -23.8, "r²SCAN": -23.0, "PBEsol": -16.7, "PBEsol on the mesh": -16.1}, "axial_b_MHz": {"HSE06": 1.05, "DD-PBE0": 1.05, "r²SCAN": 0.8, "PBEsol": 0.72, "PBEsol on the mesh": 0.75}, "principal_values_in_HSE06_MHz": [-25.5, -24.7, -21.9], "axis_of_b_in_HSE06": "-0.40 -0.23 0.89", "quadrupole_coupling_eQVzz/h_MHz": {"HSE06": 6.28, "DD-PBE0": 6.27, "r²SCAN": 5.66, "PBEsol": 4.99, "PBEsol on the mesh": 4.89}, "η_in_HSE06": 0.29}, {"nucleus": "¹⁴N", "count": 2, "place_Å": "-4.65 -0.88 -0.58", "from_the_nearest_atom_with_the_most_spin_Å": 2.83, "neighbours": "4 Al at 1.88 to 1.90 Å", "spin_on_each_atom": {"HSE06": 0.046, "DD-PBE0": 0.046, "r²SCAN": 0.05, "PBEsol": 0.053, "PBEsol on the mesh": 0.048}, "spin_in_its_sphere_in_HSE06": {"s": 0.002, "p": 0.035}, "isotropic_a_MHz": {"HSE06": 3.62, "DD-PBE0": 3.55, "r²SCAN": 4.43, "PBEsol": 2.14, "PBEsol on the mesh": 2.21}, "core's_part_of_a_in_HSE06_MHz": -2.54, "axial_b_MHz": {"HSE06": 2.71, "DD-PBE0": 2.73, "r²SCAN": 2.94, "PBEsol": 2.92, "PBEsol on the mesh": 2.62}, "principal_values_in_HSE06_MHz": [9.04, 0.92, 0.91], "axis_of_b_in_HSE06": "1.00 -0.05 -0.04", "quadrupole_coupling_eQVzz/h_MHz": {"HSE06": -0.07, "DD-PBE0": -0.07, "r²SCAN": -0.08, "PBEsol": -0.08, "PBEsol on the mesh": -0.08}}, {"nucleus": "¹⁴N", "count": 2, "place_Å": "1.79 -1.02 -0.66", "from_the_nearest_atom_with_the_most_spin_Å": 3.61, "neighbours": "3 Al at 1.80 to 1.82 Å and 1 Na at 2.17 Å", "spin_on_each_atom": {"HSE06": 0.023, "DD-PBE0": 0.023, "r²SCAN": 0.041, "PBEsol": 0.07, "PBEsol on the mesh": 0.071}, "spin_in_its_sphere_in_HSE06": {"p": 0.016}, "isotropic_a_MHz": {"HSE06": 0.83, "DD-PBE0": 0.8, "r²SCAN": 1.9, "PBEsol": 1.15, "PBEsol on the mesh": 1.2}, "core's_part_of_a_in_HSE06_MHz": -1.18, "axial_b_MHz": {"HSE06": 1.27, "DD-PBE0": 1.3, "r²SCAN": 2.1, "PBEsol": 3.27, "PBEsol on the mesh": 3.25}, "principal_values_in_HSE06_MHz": [3.36, -0.45, -0.43], "axis_of_b_in_HSE06": "0.97 -0.18 -0.18", "quadrupole_coupling_eQVzz/h_MHz": {"HSE06": -0.72, "DD-PBE0": -0.72, "r²SCAN": -0.6, "PBEsol": -0.36, "PBEsol on the mesh": -0.29}, "η_in_HSE06": 0.21}, {"nucleus": "²⁷Al", "count": 2, "place_Å": "-3.10 -5.38 0.01", "from_the_nearest_atom_with_the_most_spin_Å": 4.57, "neighbours": "4 N at 1.88 to 1.90 Å", "spin_on_each_atom": {"HSE06": 0.004, "DD-PBE0": 0.004, "r²SCAN": 0.004, "PBEsol": 0.004, "PBEsol on the mesh": 0.004}, "spin_in_its_sphere_in_HSE06": {"p": 0.003, "d": 0.001}, "isotropic_a_MHz": {"PBEsol": -1.32, "PBEsol on the mesh": 0.81}, "axial_b_MHz": {"HSE06": 1.36, "DD-PBE0": 1.37, "r²SCAN": 1.44, "PBEsol": 1.49, "PBEsol on the mesh": 1.33}, "principal_values_in_HSE06_MHz": [3.28, -0.8, -0.79], "axis_of_b_in_HSE06": "0.05 0.95 -0.30", "quadrupole_coupling_eQVzz/h_MHz": {"HSE06": -2.32, "DD-PBE0": -2.32, "r²SCAN": -2.18, "PBEsol": -2.02, "PBEsol on the mesh": -1.93}, "η_in_HSE06": 0.82}, {"nucleus": "²⁷Al", "count": 2, "place_Å": "1.56 2.72 0.01", "from_the_nearest_atom_with_the_most_spin_Å": 5.12, "neighbours": "4 N at 1.81 to 1.91 Å", "spin_on_each_atom": {"HSE06": 0.0, "DD-PBE0": 0.0, "r²SCAN": 0.001, "PBEsol": 0.002, "PBEsol on the mesh": 0.001}, "isotropic_a_MHz": {"HSE06": -1.5, "DD-PBE0": -1.5, "r²SCAN": -2.08, "PBEsol": -2.99, "PBEsol on the mesh": -2.21}, "axial_b_MHz": {"HSE06": 0.31, "DD-PBE0": 0.31, "r²SCAN": 0.38, "PBEsol": 0.5, "PBEsol on the mesh": 0.38}, "principal_values_in_HSE06_MHz": [-1.84, -1.78, -0.88], "axis_of_b_in_HSE06": "0.75 0.62 0.22", "quadrupole_coupling_eQVzz/h_MHz": {"HSE06": -7.28, "DD-PBE0": -7.28, "r²SCAN": -6.97, "PBEsol": -6.87, "PBEsol on the mesh": -6.86}, "η_in_HSE06": 0.23}], "agreement_between_methods": {"about": "Each is against HSE06. The overlap is 1 − Σ|s − s′|/Σ(|s| + |s′|) over all atoms, and is 1 where their spins are the same. The counts and the mean are over the shells above that have a principal value of 5 MHz or more in HSE06, and the mean is of the changes' sizes, in the principal value whose axis lies nearest to that of HSE06's largest. DD-PBE0 has nearly HSE06's share of exact exchange in this host, so their agreement is little test.", "DD-PBE0": {"overlap_of_the_atoms'_spins": 1.0, "shells_with_the_same_sign_of_a": "5 of 5", "same_strongest_shell": true, "mean_change_in_the_largest_principal_value_percent": 1}, "r²SCAN": {"overlap_of_the_atoms'_spins": 0.92, "shells_with_the_same_sign_of_a": "5 of 5", "same_strongest_shell": true, "mean_change_in_the_largest_principal_value_percent": 18}, "PBEsol": {"overlap_of_the_atoms'_spins": 0.79, "shells_with_the_same_sign_of_a": "5 of 5", "same_strongest_shell": true, "mean_change_in_the_largest_principal_value_percent": 28}}, "host_crystal": {"space_group": "P6_3mc", "primitive_cell_Å": ["3.1071 0.0000 0.0000", "-1.5536 2.6908 0.0000", "0.0000 0.0000 4.9789"], "supercell_matrix": [[-4, 0, 0], [1, -2, 2], [2, 5, 0]], "nearest_image_Å": 12.4}, "run_times": ["a rough start in PBEsol or PBEsol+U, an HSE06 relaxation, and the couplings in HSE06 and then in the three other methods, and in PBEsol on a mesh, in VASP (160 atoms): 3,076 s on 16 vCPUs (AMD EPYC)."]}